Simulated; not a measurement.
{"formula": "Mg14NiFeO16", "space_group": "Pmmm", "property": "electric field gradients and quadrupole couplings", "method": {"name": "r²SCAN+U (U = 2.4 eV on Ni and 2.5 eV on Fe)", "program": "our DFT code", "known_error": "In our tests on 74 crystals, none a known magnet or with a U, 83 quadrupole couplings lay typically 10% from the measured ones, but small ones can be far off, and in four salts with nearly degenerate d orbitals Fe's Mössbauer splittings were mostly 1.6 to 3 times too large."}, "notes": ["The gradients are for atoms at rest. Vzz is the tensor's principal value of largest size. A coupling is the size of eQVzz/h, for the isotope's tabulated quadrupole moment Q (Stone, IAEA, INDC(NDS)-0833, 2021). A site's number counts its element's sites in the structure's order.", "The gradient at Ni is less sure than the known error says. In our repeats of gradients over 0.3 × 10²¹ V/m² that passed our other checks, our DFT code's and VASP's sizes differed by over a quarter at 17 of 48 sites of Ni and 12 of 44 of Ir, against 4% of all others.", "The gradients are those of the magnetic state, whose order, uneven filling of the orbitals or slight distortion can give a site a gradient or an asymmetry that the structure's symmetry forbids. Where it makes a site's atoms differ, the largest is given. An NQR line leaves out the hyperfine field of that order, which would split it.", "The remaining notes are on the crystal's structure and ground state.", "In our tests on oxides, the gap in r²SCAN with a U missed measured ones by 0.5 eV on average, and was about as often too wide as too narrow.", "r²SCAN+U can choose the wrong magnetic order, or give one to a crystal that really has none."], "caution": "The crystal's structure or ground state is in some doubt; see the notes after the results.", "structure": {"cell": {"a": 4.197, "b": 8.441, "c": 8.437}, "sites": [["Mg", "1a", 0, 0, 0], ["Mg", "1e", 0, 0.5, 0], ["Mg", "2o", 0.5, 0.2494, 0], ["Mg", "2p", 0.5, 0.2463, 0.5], ["Mg", "2s", 0.5, 0, 0.2509], ["Mg", "2t", 0.5, 0.5, 0.2477], ["Mg", "4u", 0, 0.2495, 0.2508], ["Ni", "1c", 0, 0, 0.5], ["Fe", "1g", 0, 0.5, 0.5], ["O", "1b", 0.5, 0, 0], ["O", "1d", 0.5, 0, 0.5], ["O", "1f", 0.5, 0.5, 0], ["O", "1h", 0.5, 0.5, 0.5], ["O", "2m", 0, 0.2491, 0], ["O", "2n", 0, 0.2452, 0.5], ["O", "2q", 0, 0, 0.2484], ["O", "2r", 0, 0.5, 0.2443], ["O", "4v", 0.5, 0.2502, 0.251]], "relaxed_in": "r²SCAN+U (U = 2.4 eV on Ni and 2.5 eV on Fe)", "starting_structure": "a calculated one from the Materials Project"}, "values": {"sites": {"Mg1": {"Vzz_1e21_V_per_m2": 0.15, "asymmetry": 0.25, "Vzz_axis": "along c (towards a neighbouring O)", "isotope": "25Mg", "quadrupole_coupling_size_MHz": 0.72, "highest_NQR_line_MHz": 0.213}, "Mg2": {"Vzz_1e21_V_per_m2": -0.47, "asymmetry": 0.64, "Vzz_axis": "along c (towards a neighbouring O)", "isotope": "25Mg", "quadrupole_coupling_size_MHz": 2.28, "highest_NQR_line_MHz": 0.64}, "Mg3": {"Vzz_1e21_V_per_m2": -0.23, "asymmetry": 0.74, "Vzz_axis": "along a (towards a neighbouring O)", "isotope": "25Mg", "quadrupole_coupling_size_MHz": 1.12, "highest_NQR_line_MHz": 0.309}, "Mg4": {"Vzz_1e21_V_per_m2": 0.25, "asymmetry": 0.49, "Vzz_axis": "along b (towards a neighbouring O)", "isotope": "25Mg", "quadrupole_coupling_size_MHz": 1.2, "highest_NQR_line_MHz": 0.345}, "Mg5": {"Vzz_1e21_V_per_m2": -0.158, "asymmetry": 0.0, "Vzz_axis": "along a (towards a neighbouring O)", "isotope": "25Mg", "quadrupole_coupling_size_MHz": 0.76, "highest_NQR_line_MHz": 0.228}, "Mg6": {"Vzz_1e21_V_per_m2": 0.168, "asymmetry": 0.71, "Vzz_axis": "along c (towards a neighbouring O)", "isotope": "25Mg", "quadrupole_coupling_size_MHz": 0.808, "highest_NQR_line_MHz": 0.224}, "Mg7": {"Vzz_1e21_V_per_m2": -0.159, "asymmetry": 0.78, "Vzz_axis": "along a (towards a neighbouring O)", "isotope": "25Mg", "quadrupole_coupling_size_MHz": 0.765, "highest_NQR_line_MHz": 0.21}, "Ni": {"Vzz_1e21_V_per_m2": -2.05, "asymmetry": 0.22, "isotope": "61Ni", "quadrupole_coupling_size_MHz": 8.04, "highest_NQR_line_MHz": 4.05}, "Fe": {"Vzz_1e21_V_per_m2": 18.7, "asymmetry": 0.04}, "O1": {"Vzz_1e21_V_per_m2": -0.174, "asymmetry": 0.58, "isotope": "17O", "quadrupole_coupling_size_MHz": 0.108, "highest_NQR_line_MHz": 0.031}, "O2": {"Vzz_1e21_V_per_m2": 4.9, "asymmetry": 0.06, "isotope": "17O", "quadrupole_coupling_size_MHz": 3.04, "highest_NQR_line_MHz": 0.91}, "O3": {"Vzz_1e21_V_per_m2": 0.29, "asymmetry": 0.57, "isotope": "17O", "quadrupole_coupling_size_MHz": 0.181, "highest_NQR_line_MHz": 0.051}, "O4": {"Vzz_1e21_V_per_m2": 2.72, "asymmetry": 0.03, "isotope": "17O", "quadrupole_coupling_size_MHz": 1.68, "highest_NQR_line_MHz": 0.504}, "O5": {"Vzz_1e21_V_per_m2": -0.107, "asymmetry": 0.27, "isotope": "17O", "quadrupole_coupling_size_MHz": 0.066, "highest_NQR_line_MHz": 0.02}, "O6": {"Vzz_1e21_V_per_m2": 3.95, "asymmetry": 0.24, "isotope": "17O", "quadrupole_coupling_size_MHz": 2.44, "highest_NQR_line_MHz": 0.725}, "O7": {"Vzz_1e21_V_per_m2": 2.3, "asymmetry": 0.04, "isotope": "17O", "quadrupole_coupling_size_MHz": 1.42, "highest_NQR_line_MHz": 0.427}, "O8": {"Vzz_1e21_V_per_m2": 1.16, "asymmetry": 0.66, "isotope": "17O", "quadrupole_coupling_size_MHz": 0.716, "highest_NQR_line_MHz": 0.2}, "O9": {"Vzz_1e21_V_per_m2": -0.129, "asymmetry": 0.1, "isotope": "17O", "quadrupole_coupling_size_MHz": 0.08, "highest_NQR_line_MHz": 0.024}}}, "ground_state": {"method": "r²SCAN+U", "program": "our DFT code", "energy_above_hull_meV_per_atom": 9, "magnetic_order": "antiferromagnetic"}, "notes_on_the_results": {"notes": ["The remaining notes are on the crystal's structure and ground state.", "The lowest calculated mixture of competing phases rests on the fitted energy of Ni, with which that metal's compounds are usually off by 0.1 eV for each of its atoms, and seldom by over 0.3. Alloys and other metal-rich compounds of Ni are left out in r²SCAN+U, and one of them might lower the mixture.", "The electrons with a U may settle in several states, and this is the lowest that a search found in this cell."]}, "run_times": {"this_property": ["Our DFT code, r²SCAN+U single point with electric field gradients (64 atoms, 90 k-points, spin-polarised): 57 s on 16 vCPUs (AMD EPYC)."]}}